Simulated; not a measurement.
{"formula": "AgCuBr2", "space_group": "Cm", "property": "refractive index and optical absorption", "method": {"name": "r²SCAN+rVV10 by independent particles, moved to HSE06's gap, without excitons, local fields, phonons or spin–orbit coupling", "program": "dft", "known_error": "In our tests on 54 crystals with direct gaps over 1.2 eV, it missed the refractive index measured below the gap by 3% on average, while Abbe numbers were about a quarter too high, and absorption near the edge was often only half the measured."}, "notes": ["Local fields would lower the index and the absorption most for light polarised perpendicular to its layers. In our tests on four layered semiconductors, that index less the one within the layers was 0.2 to 0.6 too high, so a large birefringence may be half the real one, and a small one many times too small or of the wrong sign.", "The onsets share the error of HSE06's gap. In our tests on 80 compounds of Cu or Ag, HSE06 missed the measured gap by 0.35 eV on average, and was usually too narrow.", "The remaining notes are on the crystal's structure and ground state.", "r²SCAN binds monovalent Cu in halides too weakly against divalent Cu and the metal, by 0.3 to 0.5 eV for each Cu atom in our tests against measurement. So it makes the real CuCl, CuBr and CuI unstable, and halides with less Cu too stable.", "r²SCAN+rVV10 puts Cu's and Ag's filled d levels too high, so such a compound's gap is typically 1 to 2 eV too narrow, and can close."], "values": {"refractive_index_at_long_wavelengths": 2.07, "electronic_permittivity": 4.27, "refractive_index_at_589_nm": 2.15, "refractive_index_at_589_nm_by_polarisation": {"at 20° from c": 2.11, "along b": 2.16, "at 12° from a": 2.18}, "birefringence_at_long_wavelengths": 0.066, "birefringence_at_589_nm": 0.078, "abbe_number": null, "onset_of_direct_absorption_at_1_per_μm_eV": 2.66, "onset_above_band_gap_eV": 0.26, "onset_of_direct_absorption_at_10_per_μm_eV": 4.22, "direct_absorption_at_589_nm_per_μm": 0, "efficiency_of_an_ideal_solar_cell_0.5_μm_thick_by_direct_absorption_percent": 8.2}, "structure": {"cell": {"a": 13.849, "b": 3.803, "c": 3.912, "beta": 97.38}, "sites": [["Ag", "2a", 0, 0, 0], ["Cu", "2a", 0.4373, 0, 0.4471], ["Br", "2a", 0.6007, 0, 0.6831], ["Br", "2a", 0.834, 0, 0.2951]], "relaxed_in": "r²SCAN+rVV10", "starting_structure": "a calculated one from the Alexandria database"}, "ground_state": {"method": "r²SCAN+rVV10", "program": "dft", "energy_above_hull_meV_per_atom": 76, "magnetic_order": "none"}, "notes_on_the_results": {"notes": ["Every transition is moved up by 1.05 eV, which makes the least direct gap 2.56 eV, as in HSE06. The band gap in HSE06 is 2.40 eV, and without phonons nothing is absorbed between the two.", "The transition across r²SCAN+rVV10's least direct gap, at Γ, is weak: its Kane energy 2|p|²/m is 0.53 eV, as a mean over polarisations. The first transition at that point whose mean Kane energy is 1 eV or more lies 2.12 eV higher.", "Some polarisation reaches 1 per μm at 2.57 eV, and at 3.58 eV all of them do, a spread of 1.01 eV. The first polarisation lies along b and the last at 12° from c, 90° apart.", "Up to 10 eV, the mean ε₂, smoothed by 0.1 eV, has peaks of 0.63 at 3.5 eV and 6.4 at 8.1 eV.", "The mean index rises by 0.1006 from 656 to 486 nm, for an Abbe number of 11.4, which doesn't count, since the crystal absorbs at or near those wavelengths.", "Sunlight (AM1.5G) offers 7.5 mA/cm² above the band gap of 2.40 eV, of which a film 500 nm thick on a mirror, with no reflection at its front, absorbs 4.2 by direct transitions. With only the radiative loss of a perfect absorber with that gap, a film's efficiency would be 8.2%."]}, "run_times": {"this_property": ["HSE06 single point with band energies (4 atoms, 147 k-points, bands at 3 k-points): 10 s on 16 vCPUs (AMD EPYC).", "r²SCAN+rVV10 single point with independent-particle optics (4 atoms, 160 k-points, 80-point k-mesh for the optics, 46 bands, k·p interpolation between the k-points): 15 s on 4 vCPUs (AMD EPYC).", "r²SCAN+rVV10 single point with independent-particle optics (4 atoms, 160 k-points, 1 k-point for the optics, 8 empty bands): 13 s on 4 vCPUs (AMD EPYC).", "Together these used 4.5 vCPU-minutes."]}}